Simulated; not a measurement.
{"formula": "HgO", "space_group": "Pnma", "property": "spin–orbit splittings at the band edges", "method": {"name": "r²SCAN with spin–orbit coupling", "program": "dft", "known_error": "In our tests on 11 semiconductors with no atom heavier than tellurium, r²SCAN's split-off energies were typically 5% under the measured ones (in Carrier and Wei, arXiv:cond-mat/0403409), while its gaps are usually too narrow, and its spin splittings have had only one test against measurement (Sakano et al., arXiv:1205.3005)."}, "notes": ["The bands, and so the gap, were made self-consistent with spin–orbit coupling, with no atom moved.", "The crystal has an inversion, which with time reversal keeps every level twofold, so no band's spins are split.", "Coordinates of k are in the reciprocal axes of the conventional cell.", "The remaining notes are on the crystal's structure and ground state.", "The gap in r²SCAN+rVV10 is typically 20 to 30% too narrow, by our tests."], "values": {"r²SCAN_gap_without_the_coupling_eV": 1.51, "r²SCAN_gap_with_the_coupling_eV": 1.49, "valence_top_at": "near k = (0, 0.5, 0.18)", "conduction_bottom_at": "near k = (0, 0, 0.09)", "valence_spin_splitting_meV": 0, "valence_spin_splitting_coefficient_α_eV_Å": 0, "conduction_spin_splitting_meV": 0, "conduction_spin_splitting_coefficient_α_eV_Å": 0}, "measured": ["The measured band gap is 2.2 eV, at an unstated temperature, taken here to be of the form with space group Pnma (quoted by Wikipedia).", "A measured gap includes the effects of vibrations and of spin–orbit coupling, which usually narrow it, and an optical one is lower again by the exciton's binding. Where the gap is indirect, a value that isn't said to be direct or indirect may be the lowest direct gap.", "Measured: band gap 2.19 eV (photoconductivity).", "Measured: band gap 2.2 eV.", "Measured: band gap 2.19 eV (powder, photoconductivity)."], "structure": {"cell": {"a": 6.642, "b": 5.483, "c": 3.519}, "sites": [["Hg", "4c", 0.1143, 0.25, 0.2491], ["O", "4c", 0.3634, 0.25, 0.5858]], "relaxed_in": "r²SCAN+rVV10", "starting_structure": "a measured one from the Crystallography Open Database"}, "ground_state": {"method": "r²SCAN+rVV10", "program": "dft", "energy_above_hull_meV_per_atom": 0, "magnetic_order": "none"}, "notes_on_the_results": {"notes": ["Without the coupling, neither edge is a threefold level that lies clear of the other bands, so no split-off energy is given."]}, "run_times": {"this_property": ["r²SCAN single point, 2 runs (8 atoms): 4 s (80 k-points) and 7 s (280 k-points) on 4 vCPUs (AMD EPYC).", "r²SCAN single point with band energies, 4 runs (8 atoms, 80 k-points): from 5 s (bands at 18 k-points) to 13 s (bands at 17 k-points) on 4 vCPUs, summing to 33 s.", "r²SCAN+SOC single point with band energies (8 atoms, 80 k-points, with a search for the band edges): 68 s on 16 vCPUs (AMD EPYC).", "Together these used 21 vCPU-minutes."]}}